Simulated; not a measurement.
{"material": "amorphous Al₅₈Si₄₂ oxynitride with 37% N", "family": "silicate glasses and oxynitrides", "design": {"base": "Al", "second": "Si", "second_percent": 42, "third": null, "third_percent": 0, "fourth": null, "fourth_percent": 0, "nitrogen": 37}, "nominal_atomic_percent": {"Al": 23.74, "N": 21.85, "O": 37.21, "Si": 17.19}, "method": "One cell of this glass, which learned potentials quenched from the melt and DFT then relaxed. One cell's values scatter about the glass's. Springs kept the hot anions from pairing. So fast a quench leaves more disorder than a real glass has, and the composition may really crystallise or unmix. VASP then calculated the cells in r²SCAN+rVV10 at one k-point, without spin. A cell counts as relaxed if no force is over 0.15 eV/Å. A learned potential proposes how the ions follow a strain or a field, and directions in which it slides are pinned. That can leave one cell's modulus a fifth too high. The moduli are Voigt's averages, an upper bound. Neighbours are counted within 1.32 times the cation's usual distance to its three nearest anions, and their means are over the cations. The mean bond length averages each kind of bond's median. The formation energy is from the elements' crystals and molecules, whose runs had their own cutoff and k-meshes, with no correction. The electrons' responses are plain r²SCAN's. The spectrum is of independent electrons on a finer mesh, with the empty bands raised by HSE06's shift. Tauc's line is fitted where α is 30,000 to 200,000 per cm, and no gap is given where it ends well below the cells' lowest transitions. The index is at 633 nm, from ε∞ in a finite field, with that spectrum's dispersion.", "check_against_measurements": {"summary": "Against measurements on dense films and bulk glasses of oxides and oxynitrides, this method's mean error, and its root-mean-square error in a change, were: density 1% low and 5% (45 cases); Young's modulus 18% low and 21% (29 cases); index 1% high and 3% (34 cases); dielectric constant κ 3% low and 37% (76 cases); Tauc gap 13% low and 23% (31 cases, and 1 with no value). Over amorphous materials of all sorts, they were 1% high and 2% for 50 bond lengths, and 1% high and 13% for 53 coordination numbers. No formation energy or thermal conductivity was compared.", "properties": {"density": {"bar": "met", "least_change_taken_as_resolved": "12%"}, "Young's modulus": {"bar": "missed, with an error in a change of 21% (23% among films), against a bar of 11% and 64% for predicting no change", "least_change_taken_as_resolved": "26%"}, "refractive index": {"bar": "missed, with an error in a change of 4.1% among films, against a bar of 3.5% and 19% for predicting no change", "least_change_taken_as_resolved": "7%"}, "dielectric constant κ": {"bar": "missed, with an error in a change of 37% (45% among films), against a bar of 15% and 90% for predicting no change", "least_change_taken_as_resolved": "45%"}, "Tauc gap": {"bar": "missed, with an error in a change of 23%, against a bar of 9% and 39% for predicting no change", "least_change_taken_as_resolved": "26%"}, "mean bond length": {"bar": "missed, with an error in a change of 2.7% among films, against a bar of 2% and 22% for predicting no change", "least_change_taken_as_resolved": "4%"}, "mean coordination number": {"bar": "missed, with an error in a change of 13% (15% among films), against a bar of 10% and 69% for predicting no change", "least_change_taken_as_resolved": "17%"}}}, "atoms_in_the_cell": {"Al": 23, "N": 21, "O": 37, "Si": 17}, "density_g_per_cm3": 2.927, "youngs_modulus_gpa": 152.208, "mean_coordination": 4.15, "mean_bond_length_angstrom": 1.776, "formation_energy_ev_per_atom": -2.317, "bulk_modulus_gpa": 121.18, "shear_modulus_gpa": 58.965, "failures": [], "structure_from_the_learned_potential": {"cubic_cell_side_angstrom": 10.405, "positions_angstrom": {"Al": [[2.736, 6.262, 6.449], [0.027, 4.834, 7.459], [1.109, 1.992, 4.474], [5.202, 4.141, 5.574], [5.113, 1.008, 1.735], [5.364, 8.174, 2.154], [1.121, 0.782, 9.841], [7.744, 9.633, 1.723], [6.165, 10.19, 9.994], [6.446, 1.811, 7.272], [5.678, 7.117, 5.464], [0.9, 9.334, 3.789], [5.797, 3.222, 10.17], [9.773, 4.303, 2.985], [8.652, 3.099, 5.458], [4.452, 3.262, 2.902], [6.926, 6.026, 0.526], [9.229, 9.489, 9.14], [6.844, 3.989, 2.758], [1.521, 7.399, 8.915], [1.882, 1.315, 1.88], [7.398, 4.123, 8.183], [5.96, 1.162, 4.439]], "N": [[4.38, 0.25, 4.25], [10.0, 0.62, 8.818], [8.733, 5.661, 7.858], [0.807, 2.063, 0.652], [10.208, 7.868, 9.344], [2.296, 1.816, 5.946], [9.638, 4.736, 5.729], [3.796, 10.15, 6.884], [1.644, 5.693, 7.962], [1.82, 5.768, 4.919], [9.723, 6.164, 3.432], [8.23, 2.453, 7.204], [9.695, 9.384, 4.816], [5.892, 9.788, 1.538], [6.854, 4.491, 6.404], [7.455, 6.7, 4.954], [5.223, 2.144, 5.879], [0.975, 3.585, 3.464], [5.29, 4.021, 1.368], [1.401, 0.595, 3.413], [2.385, 8.736, 4.893]], "O": [[9.381, 4.113, 1.329], [9.741, 1.737, 4.913], [2.024, 10.205, 0.658], [3.09, 5.228, 2.371], [8.648, 0.311, 2.716], [5.684, 8.228, 6.775], [4.99, 9.078, 9.277], [5.761, 1.496, 0.143], [5.225, 6.671, 1.149], [1.002, 4.485, 10.064], [7.47, 0.638, 5.032], [5.934, 3.004, 8.452], [0.94, 8.395, 2.297], [2.37, 7.676, 0.028], [7.439, 5.623, 2.219], [7.537, 8.017, 2.492], [7.636, 7.174, 9.837], [8.267, 3.537, 3.726], [3.56, 5.171, 10.073], [2.257, 1.106, 8.61], [7.944, 9.811, 10.333], [6.928, 4.623, 9.884], [3.593, 1.908, 1.973], [10.338, 7.17, 6.071], [3.504, 8.71, 2.291], [0.858, 9.44, 6.991], [5.017, 7.987, 3.978], [6.306, 0.212, 7.995], [0.471, 2.964, 7.588], [3.451, 3.616, 4.335], [8.693, 8.601, 7.522], [2.699, 7.815, 7.454], [5.621, 4.407, 3.889], [4.437, 5.823, 6.0], [2.95, 3.476, 8.207], [9.221, 3.169, 9.441], [5.995, 2.098, 2.926]], "Si": [[8.121, 6.721, 3.356], [2.114, 8.666, 1.256], [2.274, 4.603, 3.769], [8.832, 7.105, 8.754], [3.825, 1.057, 5.737], [9.505, 2.07, 8.241], [8.912, 0.383, 4.31], [2.326, 4.652, 9.147], [10.332, 3.391, 0.282], [8.078, 5.591, 6.123], [2.058, 2.257, 7.546], [9.913, 8.729, 6.339], [5.143, 9.417, 7.706], [2.422, 9.172, 6.541], [3.721, 9.117, 3.951], [0.144, 6.023, 4.897], [4.193, 5.329, 1.164]]}}, "structure_relaxed_by_dft": {"cubic_cell_side_angstrom": 10.402, "positions_angstrom": {"Al": [[2.7, 6.279, 6.446], [10.396, 4.843, 7.458], [1.154, 1.976, 4.437], [5.156, 4.161, 5.589], [5.117, 1.004, 1.744], [5.377, 8.163, 2.166], [1.089, 0.773, 9.812], [7.746, 9.621, 1.707], [6.161, 10.194, 10.001], [6.455, 1.82, 7.275], [5.679, 7.082, 5.476], [0.919, 9.307, 3.8], [5.802, 3.222, 10.188], [9.771, 4.307, 2.951], [8.751, 3.057, 5.411], [4.438, 3.265, 2.915], [6.929, 6.051, 0.544], [9.204, 9.516, 9.118], [6.84, 3.959, 2.771], [1.515, 7.398, 8.937], [1.885, 1.275, 1.848], [7.349, 4.186, 8.207], [5.976, 1.164, 4.447]], "N": [[4.407, 0.23, 4.282], [9.975, 0.642, 8.749], [8.728, 5.686, 7.871], [0.744, 2.0, 0.669], [10.206, 7.903, 9.348], [2.306, 1.797, 5.927], [9.597, 4.739, 5.732], [3.794, 10.152, 6.917], [1.603, 5.702, 7.977], [1.788, 5.762, 4.926], [9.715, 6.15, 3.421], [8.215, 2.509, 7.144], [9.697, 9.353, 4.805], [5.895, 9.784, 1.545], [6.718, 4.658, 6.517], [7.458, 6.704, 4.935], [5.231, 2.151, 5.886], [0.971, 3.581, 3.459], [5.268, 4.014, 1.383], [1.427, 0.563, 3.392], [2.403, 8.717, 4.912]], "O": [[9.382, 4.124, 1.298], [9.801, 1.695, 4.901], [2.003, 10.168, 0.631], [3.09, 5.238, 2.373], [8.672, 0.286, 2.697], [5.682, 8.214, 6.775], [5.0, 9.064, 9.285], [5.776, 1.499, 0.164], [5.226, 6.669, 1.152], [1.07, 4.415, 10.091], [7.505, 0.667, 5.013], [5.967, 2.981, 8.482], [0.952, 8.361, 2.315], [2.377, 7.628, 0.053], [7.428, 5.595, 2.224], [7.527, 7.994, 2.459], [7.641, 7.194, 9.855], [8.285, 3.516, 3.719], [3.585, 5.155, 10.048], [2.252, 1.161, 8.622], [7.937, 9.825, 10.323], [6.907, 4.648, 9.907], [3.587, 1.893, 1.983], [10.33, 7.162, 6.074], [3.51, 8.712, 2.297], [0.858, 9.44, 6.979], [5.025, 7.963, 3.977], [6.315, 0.214, 7.994], [0.467, 2.982, 7.535], [3.446, 3.633, 4.351], [8.682, 8.597, 7.523], [2.686, 7.814, 7.483], [5.633, 4.394, 3.914], [4.37, 5.847, 5.964], [2.958, 3.514, 8.125], [9.241, 3.194, 9.403], [5.992, 2.098, 2.932]], "Si": [[8.118, 6.708, 3.344], [2.123, 8.645, 1.267], [2.261, 4.613, 3.771], [8.833, 7.121, 8.768], [3.845, 1.048, 5.754], [9.482, 2.098, 8.188], [8.939, 0.363, 4.292], [2.338, 4.652, 9.122], [10.334, 3.366, 0.272], [8.031, 5.606, 6.139], [2.051, 2.275, 7.514], [9.909, 8.72, 6.339], [5.151, 9.405, 7.71], [2.428, 9.169, 6.558], [3.74, 9.101, 3.969], [0.114, 6.013, 4.897], [4.193, 5.325, 1.157]]}}, "run_times": ["melt and quench on the learned potential PET-MAD-S 1.6 (with VASP's single points, to correct its pressure), 6 runs (98 to 100 atoms): 4,850 to 7,965 s each on 4 vCPUs (AMD EPYC, Intel Xeon).", "r²SCAN+rVV10 relaxation in VASP, 6 runs (98 to 100 atoms): 240 to 401 s each on 16 vCPUs (AMD EPYC, Intel Xeon).", "r²SCAN response to a field in VASP, 4 runs (98 to 100 atoms): 386 to 1,027 s each on 16 vCPUs (AMD EPYC, Intel Xeon).", "r²SCAN+rVV10 force constants in VASP, 4 runs (98 to 100 atoms): 380 to 631 s each on 16 vCPUs (AMD EPYC).", "r²SCAN+rVV10 elastic constants in VASP, 6 runs (98 to 100 atoms): 502 to 1,014 s each on 16 vCPUs (AMD EPYC, Intel Xeon).", "HSE06 levels in VASP, 4 runs (98 to 100 atoms): 81 to 133 s each on 16 vCPUs (AMD EPYC, Intel Xeon).", "r²SCAN optical spectrum in VASP, 4 runs (98 to 100 atoms): 279 to 553 s each on 16 vCPUs (AMD EPYC)."]}